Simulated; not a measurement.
{"formula": "Cs2WCl6", "space_group": "Fm-3m", "property": "dielectric response", "method": {"name": "r²SCAN+U+rVV10 (U = 3 eV on W) finite displacements for the vibrations and the Born charges, by forces and Berry phases, and HSE06 perturbation theory for the electronic permittivity, at 0 K, in its magnetic order and averaged over that order's domains", "program": "dft", "known_error": "In our tests of this method on magnetic insulators in which HSE06 gave a value, most of them with a U, the electronic permittivity was typically 5% from the measured one (12 crystals, whose mean errors reached 10%), and the static one typically 7% (15, many measured at room temperature, whose mean errors reached 21%), but no tested crystal had a moment on a 4d or 5d metal."}, "notes": ["Perturbation theory here doesn't take r²SCAN with spin, so the electronic permittivity is HSE06's, on the same structure.", "The indices and the reflectance, at normal incidence, hold well below the gap and above the vibrations, and the polarisability is by Clausius and Mossotti's relation.", "Tensors have x along a and y in the plane of a and b, and a Born tensor is that of the atom at its site's listed position, with a row for each direction of the field.", "The listed frequencies are harmonic, at Γ and transverse, with each degenerate set given once. Stability away from Γ wasn't calculated.", "The values leave out spin–orbit coupling.", "The remaining notes are on the crystal's structure and ground state.", "The magnetic orders were compared without spin–orbit coupling, which is strong on W, and can change which is lowest.", "r²SCAN+U+rVV10 can choose the wrong magnetic order, or give one to a crystal that really has none."], "caution": "The crystal's structure or ground state is in some doubt; see the notes after the results.", "structure": {"cell": {"a": 10.206}, "sites": [["Cs", "8c", 0.25, 0.25, 0.25], ["W", "4a", 0, 0, 0], ["Cl", "24e", 0.2354, 0, 0]], "relaxed_in": "r²SCAN+U+rVV10 (U = 3 eV on W)", "starting_structure": "a measured one from the Crystallography Open Database"}, "values": {"static_permittivity": 5.09, "electronic_permittivity": 3.03, "ionic_permittivity": 2.06, "refractive_index": 1.74, "principal_refractive_indices": [1.74, 1.74, 1.74], "birefringence": 0.0, "reflectance_below_the_gap": 0.073, "electronic_polarisability_Å3_per_formula_unit": 25.6, "static_permittivity_tensor": [[5.09, 0, 0], [0, 5.09, 0], [0, 0, 5.09]], "electronic_permittivity_tensor": [[3.03, 0, 0], [0, 3.03, 0], [0, 0, 3.03]], "born_charges_e": [{"site": "Cs", "mean": 1.33}, {"site": "W", "mean": 3.49}, {"site": "Cl", "mean": -1.02, "tensor": [[-1.75, 0, 0], [0, -0.66, 0], [0, 0, -0.66]]}], "infrared_active_frequencies_cm-1": [69, 162, 297], "permittivity_that_each_adds": [1.15, 0.44, 0.47], "other_optical_frequencies_cm-1": [56, 73, 129, 168, 239, 335], "highest_polar_longitudinal_frequency_cm-1": 321}, "measured": ["The measured highest Raman-active phonon that isn't an LO mode is 345 cm⁻¹, at room temperature, by Raman scattering, on a powder (Morgan et al., Chemistry of Materials, 2023).", "A measured frequency includes anharmonicity, which a harmonic one leaves out, and a mode that the measurement doesn't see can lie higher."], "ground_state": {"method": "r²SCAN+U+rVV10", "program": "dft", "energy_above_hull_meV_per_atom": 0, "magnetic_order": "antiferromagnetic"}, "notes_on_the_results": {"notes": ["Of the 2.06 that the ions add to the mean permittivity, 1.15 comes from the vibration at 69 cm⁻¹ (kinetic energy 58% Cs, 27% W and 15% Cl), 0.47 from that at 297 cm⁻¹ (76% Cl and 24% W) and 0.44 from that at 162 cm⁻¹ (76% Cl and 22% W). The polar vibrations' mean frequency, weighted by what each adds and taken over inverse squares, is 88 cm⁻¹.", "The lowest optical vibration's kinetic energy is 98% Cs, and the highest one's 100% Cl.", "The structure's symmetry forbids piezoelectricity.", "For comparison, the crystal was relaxed again and calculated wholly in PBEsol, with a U of 6.2 eV on W, without dispersion forces. Its volume there is 2.5% larger, and its space group is R-3m. Its gap on the k-mesh is then 2.37 eV. That gives a mean electronic permittivity of 3.04 and a static one of 6.11, with the lowest vibration at 46 cm⁻¹. That relaxation, and any run in PBEsol with phonons or Berry phases, count in this record's times, but not in its values.", "The remaining notes are on the crystal's structure and ground state.", "The spins lie 7.2 Å or more apart and hardly couple, so they would be paramagnetic at all but the lowest temperatures.", "The gap in r²SCAN+U+rVV10 may be too narrow, but a U on Mo or W can also open a gap in a crystal that is really a metal."]}, "run_times": {"this_property": ["r²SCAN+U+rVV10 finite-difference Γ-point phonons with their ground state (18 atoms, 30 k-points, spin-polarised): 78 min on 16 vCPUs (AMD EPYC).", "r²SCAN+U+rVV10 single point with Berry-phase polarisation, 17 runs (18 atoms, 48 k-points, spin-polarised): 15 to 49 s each on 16 vCPUs (AMD EPYC), summing to 10 min.", "HSE06 single point (18 atoms, 15 k-points, spin-polarised): 13 min on 16 vCPUs (AMD EPYC).", "HSE06 DFPT permittivity and Born charges with their ground state (18 atoms, 15 k-points, spin-polarised): 44 min on 32 vCPUs (AMD EPYC).", "PBEsol+U single point, 4 runs (18 atoms, spin-polarised): from 10 s (15 k-points, light settings) to 16 s (24 k-points) on 4 vCPUs (AMD EPYC), summing to 54 s.", "PBEsol+U search for the lowest filling of the orbitals, 2 runs (18 atoms, 4 k-points, spin-polarised, light settings): 7 to 51 s each on 4 vCPUs (AMD EPYC).", "PBEsol+U relaxation, 2 runs (18 atoms, spin-polarised): 16 s (24 k-points, 5 steps) and 17 s (72 k-points, 2 steps) on 16 vCPUs (AMD EPYC).", "PBEsol+U single point with band energies, 2 runs (18 atoms, 72 k-points, spin-polarised): 17 s (bands at 27 k-points) and 18 s (bands at 53 k-points) on 16 vCPUs (AMD EPYC).", "PBEsol+U DFPT Γ-point phonons, permittivity and Born charges with their ground state (18 atoms, 30 k-points, 48-point k-mesh for the field's response in a reduced basis, spin-polarised): 22 min on 16 vCPUs (AMD EPYC).", "Together these used 57 vCPU-hours."]}}